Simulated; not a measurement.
{"material": "amorphous SiZrO₄ on 4H-SiC", "family": "amorphous insulators on GaN and silicon carbide", "design": {"channel": "4H-SiC", "host": "Zr", "guest": "Si", "share": 0.5, "nitrogen": 0}, "what": "one periodic stack of amorphous SiZrO₄ and 4H-SiC(0001), with two interfaces", "formula": "Zr17C120H24O80Si137", "method": "Quenched from the melt with the learned potential PET-MAD, and partly relaxed in r²SCAN with the channel's inner planes held. The barriers use this stack's line-up, HSE06 edges for the channel, and dielectric-dependent PBE0 edges for the vibrating glass. The channel is two mirrored halves, whose backs are capped with hydrogen and face each other across a gap.", "check_against_measurements": {"summary": "Barriers for holes were compared with 18 photoemission values from three groups, mostly of simple oxides on GaN. A change of insulator within one group's values was 0.63 eV off, against 1.03 eV for predicting no change, but among the metal oxides alone it was hardly better than predicting no change. Barriers for electrons failed the same check (1.6 eV off, no better than no change), and oxynitrides, the interface's own dipole and the other properties are unchecked.", "properties": {"barrier for holes": {"bar": "missed, with an error in a change of 0.63 eV, where 0.5 was allowed and predicting no change gives 1.03", "least_change_taken_as_resolved": "0.65 eV"}}, "failed": {"barrier for electrons": "an error in a change of 1.63 eV, against a bar of 0.50 and 1.60 for predicting no change"}}, "known_limit": "Against 12 measured cases on GaN and SiC, ten of this method's conduction edges were within about 0.8 eV, as often high as low. MgO's was about 3 eV too low, and that of an oxide of Al and Ti 1.5 eV too high. So a change in the barrier for electrons between insulators was no better than predicting none.", "caveats": ["By our own rule, a cell is partly crystallised if its cations' strongest Bragg peak is over half a perfect crystal's. Glassy ones have 0.15 to 0.4 of it, and some lie between.", "The hybrid's gaps of these glasses can miss those of real films by about 2 eV either way. Silica's is 9.9 eV against a measured 8.9 (Afanas'ev and Stesmans, 2000), and MgO's barriers on GaN are 2.3 eV for holes and 0.1 for electrons, against a measured 1.2 and 2.8 (Supardan and colleagues, 2019)."], "against_photoemission": "This very pair wasn't compared. In the check's SiO₂ on 4H-SiC, the insulator's conduction edge over the channel's valence edge is 0.13 eV above one group's measured value, and the barrier for holes is 0.88 eV above one group's measured value. This design may miss by another amount.", "quench_ps": 13.8, "partly_crystallised": false, "strongest_bragg_peak_of_the_cations": 0.213, "barriers_ev": {"electrons": 1.48, "holes": 2.692}, "r2scan_gap_at_one_k_point_ev": 2.97, "largest_force_left_ev_angstrom": 0.088, "structure_from_learned_potential": {"lattice_angstrom": [[9.228, 5.328, 0.0], [-9.228, 5.328, 0.0], [0.0, 0.0, 44.78]], "sites_fractional": [["Si", 0.997, 0.497, 0.6125], ["Si", 0.1713, 0.8331, 0.6122], ["Si", 0.0007, 0.0012, 0.6123], ["Si", 0.1668, 0.339, 0.6129], ["Si", 0.3353, 0.6646, 0.6102], ["Si", 0.3321, 0.1704, 0.6119], ["Si", 0.5014, 0.5039, 0.6103], ["Si", 0.6686, 0.8375, 0.6125], ["Si", 0.4997, 0.0025, 0.6114], ["Si", 0.6664, 0.3392, 0.6126], ["Si", 0.8373, 0.6671, 0.6128], ["Si", 0.8353, 0.1675, 0.6118], ["C", 0.1659, 0.6646, 0.5984], ["C", 0.3331, 0.003, 0.598], ["C", 0.166, 0.1698, 0.5986], ["C", 0.3337, 0.499, 0.5966], ["C", 0.5017, 0.8361, 0.5976], ["C", 0.4994, 0.3346, 0.5979], ["C", 0.6707, 0.671, 0.5985], ["C", 0.8343, 0.0005, 0.598], ["C", 0.6674, 0.1701, 0.5992], ["C", 0.8337, 0.5004, 0.5978], ["C", 0.0039, 0.8347, 0.599], ["C", 0.9998, 0.3341, 0.5978], ["Si", 0.1659, 0.666, 0.5559], ["Si", 0.333, 0.0005, 0.5557], ["Si", 0.1665, 0.1674, 0.5561], ["Si", 0.333, 0.4993, 0.5552], ["Si", 0.5006, 0.834, 0.5557], ["Si", 0.4998, 0.3333, 0.5557], ["Si", 0.6677, 0.6678, 0.556], ["Si", 0.8334, 0.9998, 0.5559], ["Si", 0.6669, 0.1675, 0.5562], ["Si", 0.8333, 0.4998, 0.5559], ["Si", 0.0007, 0.8335, 0.5563], ["Si", 0.0001, 0.3335, 0.5559], ["C", 0.1667, 0.5, 0.5418], ["C", 0.3333, 0.8333, 0.5418], ["C", 0.1667, 1.0, 0.5418], ["C", 0.3333, 0.3333, 0.5418], ["C", 0.5, 0.6667, 0.5418], ["C", 0.5, 0.1667, 0.5418], ["C", 0.6667, 0.5, 0.5418], ["C", 0.8333, 0.8333, 0.5418], ["C", 0.6667, 1.0, 0.5418], ["C", 0.8333, 0.3333, 0.5418], ["C", 0.0, 0.6667, 0.5418], ["C", 0.0, 0.1667, 0.5418], ["Si", 0.1667, 0.5, 0.4995], ["Si", 0.3333, 0.8333, 0.4995], ["Si", 0.1667, 1.0, 0.4995], ["Si", 0.3333, 0.3333, 0.4995], ["Si", 0.5, 0.6667, 0.4995], ["Si", 0.5, 0.1667, 0.4995], ["Si", 0.6667, 0.5, 0.4995], ["Si", 0.8333, 0.8333, 0.4995], ["Si", 0.6667, 1.0, 0.4995], ["Si", 0.8333, 0.3333, 0.4995], ["Si", 0.0, 0.6667, 0.4995], ["Si", 0.0, 0.1667, 0.4995], ["C", 0.1667, 0.6667, 0.4854], ["C", 0.3333, 0.0, 0.4854], ["C", 0.1667, 0.1667, 0.4854], ["C", 0.3333, 0.5, 0.4854], ["C", 0.5, 0.8333, 0.4854], ["C", 0.5, 0.3333, 0.4854], ["C", 0.6667, 0.6667, 0.4854], ["C", 0.8333, 0.0, 0.4854], ["C", 0.6667, 0.1667, 0.4854], ["C", 0.8333, 0.5, 0.4854], ["C", 0.0, 0.8333, 0.4854], ["C", 0.0, 0.3333, 0.4854], ["Si", 0.1667, 0.6667, 0.4433], ["Si", 0.3333, 0.0, 0.4433], ["Si", 0.1667, 0.1667, 0.4433], ["Si", 0.3333, 0.5, 0.4433], ["Si", 0.5, 0.8333, 0.4433], ["Si", 0.5, 0.3333, 0.4433], ["Si", 0.6667, 0.6667, 0.4433], ["Si", 0.8333, 0.0, 0.4433], ["Si", 0.6667, 0.1667, 0.4433], ["Si", 0.8333, 0.5, 0.4433], ["Si", 0.0, 0.8333, 0.4433], ["Si", 0.0, 0.3333, 0.4433], ["C", 1.0, 0.5, 0.4294], ["C", 0.1667, 0.8333, 0.4294], ["C", 0.0, 0.0, 0.4294], ["C", 0.1667, 0.3333, 0.4294], ["C", 0.3333, 0.6667, 0.4294], ["C", 0.3333, 0.1667, 0.4294], ["C", 0.5, 0.5, 0.4294], ["C", 0.6667, 0.8333, 0.4294], ["C", 0.5, 1.0, 0.4294], ["C", 0.6667, 0.3333, 0.4294], ["C", 0.8333, 0.6667, 0.4294], ["C", 0.8333, 0.1667, 0.4294], ["Si", 1.0, 0.5, 0.3871], ["Si", 0.1667, 0.8333, 0.3871], ["Si", 0.0, 0.0, 0.3871], ["Si", 0.1667, 0.3333, 0.3871], ["Si", 0.3333, 0.6667, 0.3871], ["Si", 0.3333, 0.1667, 0.3871], ["Si", 0.5, 0.5, 0.3871], ["Si", 0.6667, 0.8333, 0.3871], ["Si", 0.5, 1.0, 0.3871], ["Si", 0.6667, 0.3333, 0.3871], ["Si", 0.8333, 0.6667, 0.3871], ["Si", 0.8333, 0.1667, 0.3871], ["C", 0.1667, 0.6667, 0.373], ["C", 0.3333, 0.0, 0.373], ["C", 0.1667, 0.1667, 0.373], ["C", 0.3333, 0.5, 0.373], ["C", 0.5, 0.8333, 0.373], ["C", 0.5, 0.3333, 0.373], ["C", 0.6667, 0.6667, 0.373], ["C", 0.8333, 0.0, 0.373], ["C", 0.6667, 0.1667, 0.373], ["C", 0.8333, 0.5, 0.373], ["C", 0.0, 0.8333, 0.373], ["C", 0.0, 0.3333, 0.373], ["H", 0.1667, 0.6667, 0.3491], ["H", 0.3333, 0.0, 0.3491], ["H", 0.1667, 0.1667, 0.3491], ["H", 0.3333, 0.5, 0.3491], ["H", 0.5, 0.8333, 0.3491], ["H", 0.5, 0.3333, 0.3491], ["H", 0.6667, 0.6667, 0.3491], ["H", 0.8333, 0.0, 0.3491], ["H", 0.6667, 0.1667, 0.3491], ["H", 0.8333, 0.5, 0.3491], ["H", 0.0, 0.8333, 0.3491], ["H", 0.0, 0.3333, 0.3491], ["Si", 0.999, 0.4979, 0.999], ["Si", 0.1639, 0.8325, 0.0002], ["Si", 0.9974, 0.0057, 0.9987], ["Si", 0.1649, 0.3322, 0.001], ["Si", 0.3284, 0.6658, 0.9989], ["Si", 0.334, 0.163, 0.0], ["Si", 0.4942, 0.5016, 0.0016], ["Si", 0.6634, 0.8342, 0.0], ["Si", 0.4945, 0.9968, 0.0017], ["Si", 0.6648, 0.3362, 0.9997], ["Si", 0.8245, 0.6667, 0.9977], ["Si", 0.8257, 0.1627, 0.0003], ["C", 0.1633, 0.6663, 0.0138], ["C", 0.3302, 0.9978, 0.0153], ["C", 0.1672, 0.166, 0.0134], ["C", 0.3273, 0.4999, 0.0146], ["C", 0.496, 0.8314, 0.0139], ["C", 0.4966, 0.3333, 0.0136], ["C", 0.6629, 0.6675, 0.0145], ["C", 0.8309, 0.9997, 0.0141], ["C", 0.6616, 0.1664, 0.0139], ["C", 0.8328, 0.5029, 0.0126], ["C", 0.9954, 0.8346, 0.0113], ["C", 0.9955, 0.3292, 0.0137], ["Si", 0.1662, 0.6666, 0.056], ["Si", 0.3329, 0.9995, 0.0569], ["Si", 0.1668, 0.1664, 0.0561], ["Si", 0.332, 0.5003, 0.0565], ["Si", 0.499, 0.8326, 0.0562], ["Si", 0.4994, 0.3332, 0.0561], ["Si", 0.6665, 0.6671, 0.0563], ["Si", 0.8332, 0.9999, 0.0562], ["Si", 0.6659, 0.1668, 0.0563], ["Si", 0.8335, 0.5011, 0.0555], ["Si", 0.9987, 0.8333, 0.0553], ["Si", 0.9991, 0.3326, 0.0561], ["C", 0.1667, 0.5, 0.0702], ["C", 0.3333, 0.8333, 0.0702], ["C", 0.1667, 1.0, 0.0702], ["C", 0.3333, 0.3333, 0.0702], ["C", 0.5, 0.6667, 0.0702], ["C", 0.5, 0.1667, 0.0702], ["C", 0.6667, 0.5, 0.0702], ["C", 0.8333, 0.8333, 0.0702], ["C", 0.6667, 1.0, 0.0702], ["C", 0.8333, 0.3333, 0.0702], ["C", 0.0, 0.6667, 0.0702], ["C", 0.0, 0.1667, 0.0702], ["Si", 0.1667, 0.5, 0.1125], ["Si", 0.3333, 0.8333, 0.1125], ["Si", 0.1667, 1.0, 0.1125], ["Si", 0.3333, 0.3333, 0.1125], ["Si", 0.5, 0.6667, 0.1125], ["Si", 0.5, 0.1667, 0.1125], ["Si", 0.6667, 0.5, 0.1125], ["Si", 0.8333, 0.8333, 0.1125], ["Si", 0.6667, 1.0, 0.1125], ["Si", 0.8333, 0.3333, 0.1125], ["Si", 0.0, 0.6667, 0.1125], ["Si", 0.0, 0.1667, 0.1125], ["C", 0.1667, 0.6667, 0.1265], ["C", 0.3333, 0.0, 0.1265], ["C", 0.1667, 0.1667, 0.1265], ["C", 0.3333, 0.5, 0.1265], ["C", 0.5, 0.8333, 0.1265], ["C", 0.5, 0.3333, 0.1265], ["C", 0.6667, 0.6667, 0.1265], ["C", 0.8333, 0.0, 0.1265], ["C", 0.6667, 0.1667, 0.1265], ["C", 0.8333, 0.5, 0.1265], ["C", 0.0, 0.8333, 0.1265], ["C", 0.0, 0.3333, 0.1265], ["Si", 0.1667, 0.6667, 0.1687], ["Si", 0.3333, 0.0, 0.1687], ["Si", 0.1667, 0.1667, 0.1687], ["Si", 0.3333, 0.5, 0.1687], ["Si", 0.5, 0.8333, 0.1687], ["Si", 0.5, 0.3333, 0.1687], ["Si", 0.6667, 0.6667, 0.1687], ["Si", 0.8333, 0.0, 0.1687], ["Si", 0.6667, 0.1667, 0.1687], ["Si", 0.8333, 0.5, 0.1687], ["Si", 0.0, 0.8333, 0.1687], ["Si", 0.0, 0.3333, 0.1687], ["C", 1.0, 0.5, 0.1826], ["C", 0.1667, 0.8333, 0.1826], ["C", 0.0, 0.0, 0.1826], ["C", 0.1667, 0.3333, 0.1826], ["C", 0.3333, 0.6667, 0.1826], ["C", 0.3333, 0.1667, 0.1826], ["C", 0.5, 0.5, 0.1826], ["C", 0.6667, 0.8333, 0.1826], ["C", 0.5, 1.0, 0.1826], ["C", 0.6667, 0.3333, 0.1826], ["C", 0.8333, 0.6667, 0.1826], ["C", 0.8333, 0.1667, 0.1826], ["Si", 1.0, 0.5, 0.2249], ["Si", 0.1667, 0.8333, 0.2249], ["Si", 0.0, 0.0, 0.2249], ["Si", 0.1667, 0.3333, 0.2249], ["Si", 0.3333, 0.6667, 0.2249], ["Si", 0.3333, 0.1667, 0.2249], ["Si", 0.5, 0.5, 0.2249], ["Si", 0.6667, 0.8333, 0.2249], ["Si", 0.5, 1.0, 0.2249], ["Si", 0.6667, 0.3333, 0.2249], ["Si", 0.8333, 0.6667, 0.2249], ["Si", 0.8333, 0.1667, 0.2249], ["C", 0.1667, 0.6667, 0.239], ["C", 0.3333, 0.0, 0.239], ["C", 0.1667, 0.1667, 0.239], ["C", 0.3333, 0.5, 0.239], ["C", 0.5, 0.8333, 0.239], ["C", 0.5, 0.3333, 0.239], ["C", 0.6667, 0.6667, 0.239], ["C", 0.8333, 0.0, 0.239], ["C", 0.6667, 0.1667, 0.239], ["C", 0.8333, 0.5, 0.239], ["C", 0.0, 0.8333, 0.239], ["C", 0.0, 0.3333, 0.239], ["H", 0.1667, 0.6667, 0.2629], ["H", 0.3333, 0.0, 0.2629], ["H", 0.1667, 0.1667, 0.2629], ["H", 0.3333, 0.5, 0.2629], ["H", 0.5, 0.8333, 0.2629], ["H", 0.5, 0.3333, 0.2629], ["H", 0.6667, 0.6667, 0.2629], ["H", 0.8333, 0.0, 0.2629], ["H", 0.6667, 0.1667, 0.2629], ["H", 0.8333, 0.5, 0.2629], ["H", 0.0, 0.8333, 0.2629], ["H", 0.0, 0.3333, 0.2629], ["O", 0.839, 0.1611, 0.6479], ["O", 0.471, 0.5762, 0.7571], ["O", 0.3104, 0.2452, 0.7063], ["O", 0.164, 0.3567, 0.649], ["O", 0.1739, 0.8701, 0.8466], ["O", 0.3871, 0.8017, 0.8561], ["Zr", 0.4986, 0.6882, 0.6769], ["Si", 0.3289, 0.9893, 0.9487], ["O", 0.0028, 0.7233, 0.7499], ["Zr", 0.4845, 0.3538, 0.6776], ["O", 0.5673, 0.0638, 0.7187], ["O", 0.796, 0.6692, 0.9614], ["Si", 0.9209, 0.2069, 0.8868], ["O", 0.7403, 0.2933, 0.7539], ["O", 0.3194, 0.6581, 0.9624], ["O", 0.78, 0.8062, 0.8516], ["O", 0.0949, 0.5774, 0.8997], ["Si", 0.3412, 0.6455, 0.8385], ["O", 0.0023, 0.5355, 0.7071], ["Zr", 0.1084, 0.3233, 0.8097], ["O", 0.3299, 0.1804, 0.6494], ["O", 0.887, 0.5722, 0.8618], ["O", 0.556, 0.0925, 0.8522], ["Si", 0.0871, 0.1826, 0.9407], ["O", 0.3304, 0.9668, 0.9136], ["Zr", 0.3198, 0.4058, 0.7359], ["O", 0.1873, 0.8517, 0.9636], ["O", 0.9497, 0.7955, 0.8109], ["O", 0.6674, 0.8444, 0.6498], ["O", 0.5865, 0.4361, 0.917], ["Si", 0.8252, 0.3569, 0.7854], ["O", 0.0002, 0.2505, 0.9206], ["O", 0.2137, 0.9824, 0.7942], ["O", 0.8064, 0.6466, 0.7082], ["O", 0.6549, 0.6811, 0.8023], ["O", 0.4655, 0.6227, 0.8554], ["O", 0.7967, 0.4821, 0.7976], ["O", 0.3142, 0.9847, 0.6954], ["O", 0.6394, 0.3432, 0.7049], ["O", 0.3965, 0.6793, 0.8033], ["Zr", 0.6135, 0.8234, 0.8669], ["Si", 0.3926, 0.9763, 0.7274], ["O", 0.4848, 0.5136, 0.9657], ["O", 0.6632, 0.3425, 0.964], ["O", 0.8322, 0.8334, 0.7527], ["Zr", 0.171, 0.516, 0.9336], ["O", 0.85, 0.6583, 0.6487], ["Si", 0.5282, 0.6885, 0.7839], ["O", 0.0261, 0.1742, 0.6932], ["O", 0.0456, 0.2119, 0.865], ["O", 0.6177, 0.8541, 0.7688], ["O", 0.4758, 0.9861, 0.9635], ["O", 0.9842, 0.4838, 0.6495], ["Si", 0.9297, 0.4922, 0.887], ["Zr", 0.7669, 0.5905, 0.8301], ["O", 0.5031, 0.5118, 0.647], ["Zr", 0.6627, 0.0133, 0.9341], ["Si", 0.726, 0.8941, 0.7404], ["O", 0.7624, 0.2224, 0.809], ["Si", 0.3467, 0.8918, 0.6692], ["O", 0.6722, 0.9562, 0.8267], ["O", 0.1798, 0.1571, 0.9158], ["O", 0.2926, 0.4599, 0.9069], ["O", 0.6246, 0.1779, 0.9195], ["O", 0.4817, 0.517, 0.7006], ["O", 0.4848, 0.9982, 0.648], ["Si", 0.4228, 0.2958, 0.8328], ["O", 0.3603, 0.1828, 0.8619], ["Zr", 0.2503, 0.2982, 0.8812], ["O", 0.5747, 0.4312, 0.842], ["O", 0.1676, 0.3257, 0.9634], ["O", 0.6594, 0.3589, 0.6492], ["O", 0.775, 0.0505, 0.8927], ["O", 0.1982, 0.8361, 0.6492], ["O", 0.0034, 0.001, 0.6488], ["O", 0.1816, 0.5071, 0.8372], ["O", 0.339, 0.1365, 0.9633], ["Si", 0.1181, 0.8312, 0.8124], ["O", 0.0169, 0.4896, 0.9635], ["O", 0.4394, 0.2383, 0.8005], ["O", 0.6587, 0.842, 0.9636], ["O", 0.8916, 0.3311, 0.8745], ["O", 0.2905, 0.3316, 0.8325], ["Zr", 0.1214, 0.6378, 0.7546], ["O", 0.8167, 0.0612, 0.7324], ["Zr", 0.0508, 0.3846, 0.6839], ["Zr", 0.6243, 0.6276, 0.9358], ["O", 0.7997, 0.1408, 0.964], ["O", 0.2051, 0.478, 0.7158], ["O", 0.9996, 0.418, 0.78], ["O", 0.0215, 0.9153, 0.7097], ["O", 0.6002, 0.7865, 0.911], ["Zr", 0.8404, 0.5196, 0.6808], ["O", 0.6662, 0.8319, 0.7068], ["O", 0.4879, 0.0222, 0.7965], ["O", 0.3996, 0.8049, 0.6902], ["O", 0.9683, 0.1087, 0.8063], ["O", 0.1401, 0.7073, 0.7969], ["Zr", 0.1461, 0.0728, 0.6833], ["O", 0.3068, 0.8182, 0.7427], ["O", 0.3475, 0.6589, 0.6458], ["O", 0.0027, 0.0401, 0.962], ["O", 0.3867, 0.0953, 0.7495], ["Si", 0.6205, 0.076, 0.8208], ["Zr", 0.8108, 0.0468, 0.6859], ["Si", 0.6917, 0.2358, 0.7206], ["O", 0.8303, 0.4553, 0.9163], ["Si", 0.914, 0.7757, 0.7297], ["O", 0.8213, 0.2537, 0.6978], ["Zr", 0.8322, 0.9042, 0.8097], ["Si", 0.3812, 0.0813, 0.7854], ["O", 0.2073, 0.3304, 0.7729], ["Zr", 0.3543, 0.9775, 0.8689], ["Si", 0.668, 0.3454, 0.9277]]}, "structure_after_r2scan": {"lattice_angstrom": [[9.228, 5.328, 0.0], [-9.228, 5.328, 0.0], [0.0, 0.0, 44.78]], "sites_fractional": [["Si", 0.9985, 0.497, 0.6123], ["Si", 0.1726, 0.8334, 0.6123], ["Si", 0.0005, 0.0014, 0.6128], ["Si", 0.1682, 0.3397, 0.6129], ["Si", 0.3365, 0.6651, 0.6104], ["Si", 0.3334, 0.1703, 0.6119], ["Si", 0.5025, 0.504, 0.6103], ["Si", 0.6694, 0.8373, 0.6121], ["Si", 0.5007, 0.0024, 0.6112], ["Si", 0.6677, 0.3392, 0.6125], ["Si", 0.8383, 0.6673, 0.6129], ["Si", 0.8362, 0.1672, 0.612], ["C", 0.167, 0.6651, 0.5985], ["C", 0.3342, 0.0032, 0.598], ["C", 0.1666, 0.1696, 0.5991], ["C", 0.335, 0.4997, 0.5967], ["C", 0.5023, 0.8362, 0.5976], ["C", 0.5003, 0.3348, 0.5979], ["C", 0.6716, 0.6707, 0.5984], ["C", 0.8352, 0.0007, 0.5979], ["C", 0.6685, 0.1701, 0.5993], ["C", 0.835, 0.5008, 0.5978], ["C", 0.0049, 0.8357, 0.5994], ["C", 0.0007, 0.3339, 0.5978], ["Si", 0.1661, 0.666, 0.556], ["Si", 0.333, 0.0005, 0.5558], ["Si", 0.1664, 0.1673, 0.5563], ["Si", 0.3331, 0.4993, 0.5553], ["Si", 0.5007, 0.8338, 0.5557], ["Si", 0.4998, 0.3333, 0.5557], ["Si", 0.6679, 0.6677, 0.556], ["Si", 0.8337, 0.9998, 0.5559], ["Si", 0.6672, 0.1675, 0.5562], ["Si", 0.8336, 0.4998, 0.5559], ["Si", 0.001, 0.8337, 0.5564], ["Si", 0.0001, 0.3334, 0.5559], ["C", 0.1667, 0.5, 0.5418], ["C", 0.3333, 0.8333, 0.5418], ["C", 0.1667, 1.0, 0.5418], ["C", 0.3333, 0.3333, 0.5418], ["C", 0.5, 0.6667, 0.5418], ["C", 0.5, 0.1667, 0.5418], ["C", 0.6667, 0.5, 0.5418], ["C", 0.8333, 0.8333, 0.5418], ["C", 0.6667, 1.0, 0.5418], ["C", 0.8333, 0.3333, 0.5418], ["C", 0.0, 0.6667, 0.5418], ["C", 0.0, 0.1667, 0.5418], ["Si", 0.1667, 0.5, 0.4995], ["Si", 0.3333, 0.8333, 0.4995], ["Si", 0.1667, 1.0, 0.4995], ["Si", 0.3333, 0.3333, 0.4995], ["Si", 0.5, 0.6667, 0.4995], ["Si", 0.5, 0.1667, 0.4995], ["Si", 0.6667, 0.5, 0.4995], ["Si", 0.8333, 0.8333, 0.4995], ["Si", 0.6667, 1.0, 0.4995], ["Si", 0.8333, 0.3333, 0.4995], ["Si", 0.0, 0.6667, 0.4995], ["Si", 0.0, 0.1667, 0.4995], ["C", 0.1667, 0.6667, 0.4854], ["C", 0.3333, 0.0, 0.4854], ["C", 0.1667, 0.1667, 0.4854], ["C", 0.3333, 0.5, 0.4854], ["C", 0.5, 0.8333, 0.4854], ["C", 0.5, 0.3333, 0.4854], ["C", 0.6667, 0.6667, 0.4854], ["C", 0.8333, 0.0, 0.4854], ["C", 0.6667, 0.1667, 0.4854], ["C", 0.8333, 0.5, 0.4854], ["C", 0.0, 0.8333, 0.4854], ["C", 0.0, 0.3333, 0.4854], ["Si", 0.1667, 0.6667, 0.4433], ["Si", 0.3333, 0.0, 0.4433], ["Si", 0.1667, 0.1667, 0.4433], ["Si", 0.3333, 0.5, 0.4433], ["Si", 0.5, 0.8333, 0.4433], ["Si", 0.5, 0.3333, 0.4433], ["Si", 0.6667, 0.6667, 0.4433], ["Si", 0.8333, 0.0, 0.4433], ["Si", 0.6667, 0.1667, 0.4433], ["Si", 0.8333, 0.5, 0.4433], ["Si", 0.0, 0.8333, 0.4433], ["Si", 0.0, 0.3333, 0.4433], ["C", 1.0, 0.5, 0.4294], ["C", 0.1667, 0.8333, 0.4294], ["C", 0.0, 0.0, 0.4294], ["C", 0.1667, 0.3333, 0.4294], ["C", 0.3333, 0.6667, 0.4294], ["C", 0.3333, 0.1667, 0.4294], ["C", 0.5, 0.5, 0.4294], ["C", 0.6667, 0.8333, 0.4294], ["C", 0.5, 1.0, 0.4294], ["C", 0.6667, 0.3333, 0.4294], ["C", 0.8333, 0.6667, 0.4294], ["C", 0.8333, 0.1667, 0.4294], ["Si", 1.0, 0.5, 0.3871], ["Si", 0.1667, 0.8333, 0.3871], ["Si", 0.0, 0.0, 0.3871], ["Si", 0.1667, 0.3333, 0.3871], ["Si", 0.3333, 0.6667, 0.3871], ["Si", 0.3333, 0.1667, 0.3871], ["Si", 0.5, 0.5, 0.3871], ["Si", 0.6667, 0.8333, 0.3871], ["Si", 0.5, 1.0, 0.3871], ["Si", 0.6667, 0.3333, 0.3871], ["Si", 0.8333, 0.6667, 0.3871], ["Si", 0.8333, 0.1667, 0.3871], ["C", 0.1667, 0.6667, 0.373], ["C", 0.3333, 0.0, 0.373], ["C", 0.1667, 0.1667, 0.373], ["C", 0.3333, 0.5, 0.373], ["C", 0.5, 0.8333, 0.373], ["C", 0.5, 0.3333, 0.373], ["C", 0.6667, 0.6667, 0.373], ["C", 0.8333, 0.0, 0.373], ["C", 0.6667, 0.1667, 0.373], ["C", 0.8333, 0.5, 0.373], ["C", 0.0, 0.8333, 0.373], ["C", 0.0, 0.3333, 0.373], ["H", 0.1667, 0.6667, 0.3491], ["H", 0.3333, 0.0, 0.3491], ["H", 0.1667, 0.1667, 0.3491], ["H", 0.3333, 0.5, 0.3491], ["H", 0.5, 0.8333, 0.3491], ["H", 0.5, 0.3333, 0.3491], ["H", 0.6667, 0.6667, 0.3491], ["H", 0.8333, 0.0, 0.3491], ["H", 0.6667, 0.1667, 0.3491], ["H", 0.8333, 0.5, 0.3491], ["H", 0.0, 0.8333, 0.3491], ["H", 0.0, 0.3333, 0.3491], ["Si", 0.0007, 0.4965, 0.999], ["Si", 0.1652, 0.8315, 0.0002], ["Si", 0.9986, 0.0041, 0.999], ["Si", 0.1661, 0.3303, 0.0013], ["Si", 0.3299, 0.6648, 0.9991], ["Si", 0.3354, 0.1614, 1.0], ["Si", 0.4953, 0.4999, 0.0013], ["Si", 0.6642, 0.833, 0.0002], ["Si", 0.4961, 0.9957, 0.0019], ["Si", 0.6662, 0.3342, 0.9996], ["Si", 0.8258, 0.6649, 0.9979], ["Si", 0.8268, 0.1614, 0.0003], ["C", 0.1643, 0.6654, 0.0138], ["C", 0.3313, 0.9966, 0.0154], ["C", 0.1686, 0.1646, 0.0136], ["C", 0.3286, 0.4986, 0.0145], ["C", 0.497, 0.8305, 0.0142], ["C", 0.4981, 0.3321, 0.0134], ["C", 0.6637, 0.6661, 0.0144], ["C", 0.8321, 0.9985, 0.0142], ["C", 0.6628, 0.1655, 0.014], ["C", 0.834, 0.501, 0.0125], ["C", 0.9966, 0.8333, 0.0114], ["C", 0.9967, 0.3279, 0.0137], ["Si", 0.1663, 0.6664, 0.0559], ["Si", 0.3331, 0.9993, 0.0568], ["Si", 0.1672, 0.1661, 0.0561], ["Si", 0.3322, 0.5, 0.0564], ["Si", 0.4991, 0.8323, 0.0563], ["Si", 0.4995, 0.3329, 0.056], ["Si", 0.6665, 0.6668, 0.0562], ["Si", 0.8333, 0.9996, 0.0562], ["Si", 0.666, 0.1665, 0.0562], ["Si", 0.8338, 0.5007, 0.0554], ["Si", 0.9988, 0.8331, 0.0552], ["Si", 0.9991, 0.3321, 0.056], ["C", 0.1667, 0.5, 0.0702], ["C", 0.3333, 0.8333, 0.0702], ["C", 0.1667, 1.0, 0.0702], ["C", 0.3333, 0.3333, 0.0702], ["C", 0.5, 0.6667, 0.0702], ["C", 0.5, 0.1667, 0.0702], ["C", 0.6667, 0.5, 0.0702], ["C", 0.8333, 0.8333, 0.0702], ["C", 0.6667, 1.0, 0.0702], ["C", 0.8333, 0.3333, 0.0702], ["C", 0.0, 0.6667, 0.0702], ["C", 0.0, 0.1667, 0.0702], ["Si", 0.1667, 0.5, 0.1125], ["Si", 0.3333, 0.8333, 0.1125], ["Si", 0.1667, 1.0, 0.1125], ["Si", 0.3333, 0.3333, 0.1125], ["Si", 0.5, 0.6667, 0.1125], ["Si", 0.5, 0.1667, 0.1125], ["Si", 0.6667, 0.5, 0.1125], ["Si", 0.8333, 0.8333, 0.1125], ["Si", 0.6667, 1.0, 0.1125], ["Si", 0.8333, 0.3333, 0.1125], ["Si", 0.0, 0.6667, 0.1125], ["Si", 0.0, 0.1667, 0.1125], ["C", 0.1667, 0.6667, 0.1265], ["C", 0.3333, 0.0, 0.1265], ["C", 0.1667, 0.1667, 0.1265], ["C", 0.3333, 0.5, 0.1265], ["C", 0.5, 0.8333, 0.1265], ["C", 0.5, 0.3333, 0.1265], ["C", 0.6667, 0.6667, 0.1265], ["C", 0.8333, 0.0, 0.1265], ["C", 0.6667, 0.1667, 0.1265], ["C", 0.8333, 0.5, 0.1265], ["C", 0.0, 0.8333, 0.1265], ["C", 0.0, 0.3333, 0.1265], ["Si", 0.1667, 0.6667, 0.1687], ["Si", 0.3333, 0.0, 0.1687], ["Si", 0.1667, 0.1667, 0.1687], ["Si", 0.3333, 0.5, 0.1687], ["Si", 0.5, 0.8333, 0.1687], ["Si", 0.5, 0.3333, 0.1687], ["Si", 0.6667, 0.6667, 0.1687], ["Si", 0.8333, 0.0, 0.1687], ["Si", 0.6667, 0.1667, 0.1687], ["Si", 0.8333, 0.5, 0.1687], ["Si", 0.0, 0.8333, 0.1687], ["Si", 0.0, 0.3333, 0.1687], ["C", 1.0, 0.5, 0.1826], ["C", 0.1667, 0.8333, 0.1826], ["C", 0.0, 0.0, 0.1826], ["C", 0.1667, 0.3333, 0.1826], ["C", 0.3333, 0.6667, 0.1826], ["C", 0.3333, 0.1667, 0.1826], ["C", 0.5, 0.5, 0.1826], ["C", 0.6667, 0.8333, 0.1826], ["C", 0.5, 1.0, 0.1826], ["C", 0.6667, 0.3333, 0.1826], ["C", 0.8333, 0.6667, 0.1826], ["C", 0.8333, 0.1667, 0.1826], ["Si", 1.0, 0.5, 0.2249], ["Si", 0.1667, 0.8333, 0.2249], ["Si", 0.0, 0.0, 0.2249], ["Si", 0.1667, 0.3333, 0.2249], ["Si", 0.3333, 0.6667, 0.2249], ["Si", 0.3333, 0.1667, 0.2249], ["Si", 0.5, 0.5, 0.2249], ["Si", 0.6667, 0.8333, 0.2249], ["Si", 0.5, 1.0, 0.2249], ["Si", 0.6667, 0.3333, 0.2249], ["Si", 0.8333, 0.6667, 0.2249], ["Si", 0.8333, 0.1667, 0.2249], ["C", 0.1667, 0.6667, 0.239], ["C", 0.3333, 0.0, 0.239], ["C", 0.1667, 0.1667, 0.239], ["C", 0.3333, 0.5, 0.239], ["C", 0.5, 0.8333, 0.239], ["C", 0.5, 0.3333, 0.239], ["C", 0.6667, 0.6667, 0.239], ["C", 0.8333, 0.0, 0.239], ["C", 0.6667, 0.1667, 0.239], ["C", 0.8333, 0.5, 0.239], ["C", 0.0, 0.8333, 0.239], ["C", 0.0, 0.3333, 0.239], ["H", 0.1667, 0.6667, 0.2629], ["H", 0.3333, 0.0, 0.2629], ["H", 0.1667, 0.1667, 0.2629], ["H", 0.3333, 0.5, 0.2629], ["H", 0.5, 0.8333, 0.2629], ["H", 0.5, 0.3333, 0.2629], ["H", 0.6667, 0.6667, 0.2629], ["H", 0.8333, 0.0, 0.2629], ["H", 0.6667, 0.1667, 0.2629], ["H", 0.8333, 0.5, 0.2629], ["H", 0.0, 0.8333, 0.2629], ["H", 0.0, 0.3333, 0.2629], ["O", 0.8426, 0.1616, 0.6482], ["O", 0.4768, 0.5695, 0.7572], ["O", 0.318, 0.2427, 0.7065], ["O", 0.1681, 0.3596, 0.6491], ["O", 0.1908, 0.8555, 0.8456], ["O", 0.4051, 0.7929, 0.8578], ["Zr", 0.5037, 0.6886, 0.6765], ["Si", 0.3321, 0.9864, 0.9488], ["O", 0.0189, 0.7238, 0.7487], ["Zr", 0.4905, 0.3544, 0.6776], ["O", 0.5777, 0.0626, 0.7181], ["O", 0.7982, 0.665, 0.9616], ["Si", 0.9291, 0.2015, 0.8871], ["O", 0.7517, 0.2901, 0.7535], ["O", 0.3234, 0.6576, 0.9626], ["O", 0.7958, 0.7982, 0.8507], ["O", 0.1006, 0.5713, 0.9003], ["Si", 0.3599, 0.6379, 0.8397], ["O", 0.0098, 0.5383, 0.7059], ["Zr", 0.1209, 0.3168, 0.81], ["O", 0.3329, 0.1808, 0.6496], ["O", 0.8977, 0.568, 0.862], ["O", 0.5662, 0.0814, 0.8513], ["Si", 0.0922, 0.1793, 0.941], ["O", 0.337, 0.9609, 0.9138], ["Zr", 0.3226, 0.4011, 0.7361], ["O", 0.1894, 0.8502, 0.9637], ["O", 0.9644, 0.7861, 0.8106], ["O", 0.6699, 0.8438, 0.6494], ["O", 0.5877, 0.4259, 0.9168], ["Si", 0.8376, 0.3486, 0.7851], ["O", 0.0034, 0.2448, 0.9213], ["O", 0.2276, 0.9709, 0.7939], ["O", 0.8126, 0.6425, 0.7088], ["O", 0.6688, 0.674, 0.8014], ["O", 0.4857, 0.6159, 0.8561], ["O", 0.8105, 0.4737, 0.798], ["O", 0.3209, 0.9839, 0.6956], ["O", 0.6469, 0.3412, 0.7048], ["O", 0.4144, 0.6758, 0.8046], ["Zr", 0.6331, 0.8191, 0.8669], ["Si", 0.4033, 0.973, 0.7268], ["O", 0.4866, 0.5105, 0.9654], ["O", 0.6666, 0.3374, 0.9638], ["O", 0.8444, 0.8315, 0.7527], ["Zr", 0.1769, 0.5115, 0.9344], ["O", 0.851, 0.6597, 0.6488], ["Si", 0.5411, 0.6831, 0.7838], ["O", 0.04, 0.1792, 0.6935], ["O", 0.0555, 0.206, 0.8661], ["O", 0.629, 0.848, 0.7682], ["O", 0.4787, 0.9845, 0.9638], ["O", 0.9866, 0.4835, 0.6494], ["Si", 0.9365, 0.4856, 0.8873], ["Zr", 0.7769, 0.5817, 0.83], ["O", 0.5058, 0.5116, 0.647], ["Zr", 0.6663, 0.0069, 0.9346], ["Si", 0.7363, 0.8895, 0.7397], ["O", 0.7738, 0.2126, 0.8084], ["Si", 0.3504, 0.891, 0.669], ["O", 0.6881, 0.9488, 0.8263], ["O", 0.1861, 0.1543, 0.9164], ["O", 0.2979, 0.4536, 0.9075], ["O", 0.6278, 0.1711, 0.919], ["O", 0.4794, 0.5139, 0.7004], ["O", 0.4869, 0.9984, 0.6479], ["Si", 0.4344, 0.284, 0.8337], ["O", 0.3709, 0.1712, 0.8627], ["Zr", 0.2622, 0.2941, 0.8817], ["O", 0.5867, 0.4204, 0.8426], ["O", 0.1714, 0.323, 0.9636], ["O", 0.6622, 0.3602, 0.649], ["O", 0.7831, 0.0446, 0.8929], ["O", 0.2006, 0.8375, 0.6494], ["O", 0.999, 0.0026, 0.6498], ["O", 0.2003, 0.4992, 0.8387], ["O", 0.3414, 0.1334, 0.9633], ["Si", 0.1318, 0.8178, 0.8114], ["O", 0.0213, 0.4874, 0.9635], ["O", 0.4532, 0.2252, 0.8018], ["O", 0.6598, 0.8419, 0.9639], ["O", 0.9, 0.3256, 0.8746], ["O", 0.3024, 0.3201, 0.8332], ["Zr", 0.1334, 0.6302, 0.7521], ["O", 0.828, 0.0559, 0.7311], ["Zr", 0.0563, 0.3862, 0.684], ["Zr", 0.6286, 0.6185, 0.9354], ["O", 0.8007, 0.1389, 0.964], ["O", 0.2013, 0.4765, 0.7195], ["O", 0.0107, 0.4065, 0.7802], ["O", 0.0266, 0.9138, 0.7088], ["O", 0.6142, 0.7799, 0.9108], ["Zr", 0.8452, 0.5199, 0.6798], ["O", 0.6743, 0.8259, 0.7062], ["O", 0.5017, 0.0105, 0.7955], ["O", 0.4064, 0.8067, 0.6903], ["O", 0.9847, 0.1013, 0.8074], ["O", 0.1501, 0.6933, 0.7952], ["Zr", 0.1543, 0.0738, 0.6831], ["O", 0.3187, 0.8153, 0.7425], ["O", 0.3493, 0.6614, 0.6462], ["O", 0.0058, 0.0377, 0.9622], ["O", 0.3993, 0.0914, 0.7496], ["Si", 0.6329, 0.0655, 0.8201], ["Zr", 0.8262, 0.0418, 0.6843], ["Si", 0.7014, 0.2346, 0.7201], ["O", 0.8339, 0.4484, 0.9162], ["Si", 0.9255, 0.7732, 0.7294], ["O", 0.8329, 0.2536, 0.6979], ["Zr", 0.8493, 0.8964, 0.8087], ["Si", 0.3948, 0.0712, 0.7853], ["O", 0.2228, 0.3224, 0.774], ["Zr", 0.3663, 0.9681, 0.8691], ["Si", 0.6716, 0.3379, 0.9275]]}, "definitions": "The barrier for holes is the channel's valence edge less the insulator's, and that for electrons is the insulator's conduction edge less the channel's. By our own rule, the glass's valence edge passes over one filled level for every 20 anions, which in oxides usually puts it 0.2 to 0.7 eV under the highest, and with nitrogen can put it further. Its conduction edge passes over up to as many empty levels that are spread over fewer than ten atoms.", "run_times": ["r²SCAN and HSE06 on the channel's crystal (8 atoms): 8 s on 16 vCPUs (Intel Xeon).", "melt, quench and vibrations of the glass with PET-MAD, 6 runs (108 atoms): 3,154 to 3,234 s each on 4 vCPUs (AMD EPYC).", "r²SCAN relaxation of the glass in the DFT code, 6 runs (108 atoms): 109 to 678 s each on 16 vCPUs (AMD EPYC, Intel Xeon).", "levels of the glass in the DFT code, once with HSE06 and twice with dielectric-dependent PBE0, 6 runs (108 atoms): 219 to 726 s each on 16 vCPUs (AMD EPYC, Intel Xeon).", "melt and quench of the insulator on the channel with PET-MAD, 10 runs (282 atoms): 818 to 1,541 s each on 16 vCPUs (AMD EPYC, Intel Xeon).", "r²SCAN relaxation of the stack in the DFT code, 10 runs (378 atoms): 175 to 393 s each on 16 vCPUs (AMD EPYC, Intel Xeon)."]}